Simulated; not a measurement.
{"formula": "Te", "space_group": "R-3", "property": "point defect", "of": {"defect": "Se on Te's site"}, "method": {"name": "DD-RSH-CAM supercell at one k-point, with the atoms held where r²SCAN+rVV10 left them after a search in PBEsol, and corrected for its size", "program": "VASP 6.6.1, with our DFT code for the band gap and the permittivities, and pydefect 0.10.1 for the correction"}, "notes": ["Charges from +2 to −2 were calculated, in a supercell of 48 atoms whose images lie 12.2 Å apart. There, at one mean-value k-point, away from Γ, VASP relaxed 16 defect structures with PBEsol, and then, with r²SCAN+rVV10, the best at each charge that the defect held. A relaxation stops, often at its first step in the second functional, once it is predicted to gain under 4 meV more in the first or 8 meV in the second, and that gain is counted. One that runs out of steps may have up to 50 meV left. The size correction (after Kumagai and Oba) uses a static permittivity of 20 to 68 by axis.", "Only the nearest neighbours are listed, so longer bonds may be left out.", "The remaining notes are on the crystal's structure and ground state.", "Without spin–orbit coupling, a narrow gap in r²SCAN+rVV10 of a compound of Sb, Te, Hg or Tl can be too wide as well as too narrow."], "caution": "Some of these results are doubtful; see the notes after them.", "values": {"host_band_gap_eV": 0.7, "stable_charges": null, "transition_levels": [{"charges": "0/-2", "above_valence_band_eV": null, "below_conduction_band_eV": null}]}, "structure": {"cell": {"a": 12.228, "c": 4.813}, "sites": [["Te", "18f", 0.0377, 0.2191, 0.1476]], "relaxed_in": "r²SCAN+rVV10", "starting_structure": "a calculated one from the Alexandria database"}, "ground_state": {"method": "r²SCAN+rVV10", "program": "our DFT code", "energy_above_hull_meV_per_atom": 27, "magnetic_order": "none"}, "notes_on_the_results": {"notes": ["VASP then ran DD-RSH-CAM on two of the defect's structures and on the perfect cell, with the atoms held. Those are the states that were stable in r²SCAN or might become so, and the hybrid hasn't tested any other charge. The valence-band top is the perfect cell's highest level, moved by r²SCAN's step from its k-point to the true top, and the gap of 0.7 eV is DD-RSH-CAM's by our DFT code. These values leave out spin–orbit coupling, which narrows the ground state's gap by 0.02 eV. DD-RSH-CAM's share of exact exchange falls from 100% at short range to 3% at long range, which is the inverse of the crystal's electronic permittivity, and is half way between at 0.4 Å.", "As the Fermi level rises through the gap, the defect's charge seems to go from 0 to −2. (0/−2) isn't settled: at a charge of −1, its hole might trap itself in so polar a crystal, and no distortion that would trap it was calculated. Whatever that state's energy, the charges 0 and −2 cross 0.69 eV above the valence-band top and 0.01 eV below the conduction-band bottom. The charge of 0 may not be stable at all, since the state at a charge of −1 may lie lower. No positive state was found to be stable in the gap.", "Counting from the valence-band top, the study from r²SCAN+rVV10's energies, in HSE06's gap of 0.9 eV, has (0/−2) unsettled at 0.75 eV.", "At a charge of 0, it has 5 Te at 2.65 to 3.55 Å, where Te had 5 Te at 2.86 to 3.48 Å. At a charge of −2, it has 5 Te at 2.63 to 3.28 Å, where Te had 5 Te at 2.86 to 3.48 Å, and lies 0.4 Å off the site.", "The remaining notes are on the crystal's structure and ground state.", "The crystal lies 27 meV per atom above another structure of this formula, a measured one (COD 9008580) in space group P3_221, whose strongest bonds, judged by their lengths, form chains."], "on_the_method": {"known_error": "This sort of defect wasn't checked systematically, but donors' levels deeper than 0.1 eV were 0.4 eV from measured ones on average, and anion vacancies' 0.2 eV."}}, "run_times": {"this_property": ["Our DFT code, r²SCAN DFPT permittivity and Born charges with their ground state (6 atoms, 200 k-points, 2,048-point k-mesh for the density and further k-points of its own for the field's response): 1.8 min on 16 vCPUs (AMD EPYC).", "Our DFT code, RPA@r²SCAN dielectric matrix at one q-point with its ground state (6 atoms, 2 k-points, 867 empty bands, 150 eV screening cutoff): 12 s on 16 vCPUs (AMD EPYC).", "Our DFT code, DD-RSH-CAM single point (6 atoms, 112 k-points): 57 s on 16 vCPUs (AMD EPYC).", "Our DFT code, DD-RSH-CAM's screened stand-in single point with band energies (6 atoms, 112 k-points, bands at 12 k-points): 3.1 min on 16 vCPUs (AMD EPYC).", "Our DFT code, r²SCAN single point, 2 runs (6 atoms): 6 s (54 k-points) and 9 s (200 k-points) on 4 vCPUs (AMD EPYC).", "Our DFT code, r²SCAN single point with band energies, 6 runs (6 atoms, 112 k-points): from 7 s (bands at 23 k-points) to 18 s (bands at 135 k-points) on 4 vCPUs (AMD EPYC), summing to 63 s.", "Our DFT code, HSE06 single point with band energies (6 atoms, 112 k-points, bands at 12 k-points): 2.9 min on 16 vCPUs (AMD EPYC).", "Our DFT code, r²SCAN single point with band energies (6 atoms, 112 k-points, bands at 4 k-points): 7 s on 4 vCPUs (AMD EPYC).", "Our DFT code, r²SCAN DFPT Γ-point phonons, permittivity and Born charges with their ground state (6 atoms, 200 k-points, 2,048-point k-mesh for the density and further k-points of its own for the field's response): 2.1 min on 16 vCPUs (AMD EPYC).", "pydefect, finite-size charge corrections, 15 runs: 2 to 3 s each on 4 vCPUs (Intel Xeon), summing to 32 s.", "Its runs, timed or not, include those on the perfect crystal, and the semilocal search for the defect's structures."]}}